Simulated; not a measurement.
{"formula": "La2Au4GeSi3", "space_group": "P-4m2", "property": "surface energy and work function", "of": {"face": "(0 0 1)", "termination": "half a plane of Au, with Si at 1.32 Å beneath it as cut"}, "method": {"name": "r²SCAN on a slab", "program": "dft", "known_error": "In our r²SCAN tests, work functions were 0.2 eV too low on average and up to 0.7 (37 faces of 16 crystals), and five elements' mean surface energies within 21% of measurement; compounds' are untested."}, "notes": ["The surface stress is rough: in our test on one face of a metal, it went from 0.8 to 1.9 N/m with the mesh and the thickness.", "The cut leaves half of one plane on each side, and a face that ends in a whole plane can have very different values.", "The cut breaks 20.3 Au–Si (2.58 Å), 20.3 La–Au (3.37 Å) and 10.1 Au–Au (3.14 Å) bonds per nm², for the two new faces together.", "The slab is bare and stoichiometric. A learned potential (PET-OMat) chose its cut and starting positions, from which r²SCAN relaxed it. A reconstruction may have been missed, and no other thickness was tried.", "The values leave out spin–orbit coupling."], "structure": {"cell": {"a": 4.44, "c": 10.182}, "sites": [["La", "2g", 0, 0.5, 0.2496], ["Au", "1a", 0, 0, 0], ["Au", "1b", 0.5, 0.5, 0], ["Au", "2g", 0, 0.5, 0.6291], ["Ge", "1c", 0.5, 0.5, 0.5], ["Si", "1d", 0, 0, 0.5], ["Si", "2g", 0, 0.5, 0.8706]], "relaxed_in": "r²SCAN", "starting_structure": "a calculated one from the Alexandria database", "slab": {"atoms": 40, "thickness_A": 20.4, "surface_cell": {"a": 6.28, "b": 6.28, "gamma": 90.0}}}, "values": {"surface_energy_J_per_m2": 1.28, "work_function_eV": 4.56, "tensile_surface_stress_averaged_over_directions_N_per_m": 0.0, "outer_atoms_move_out_from_slab_middle_A": {"Au": -0.47}}, "ground_state": {"method": "r²SCAN", "program": "dft", "energy_above_hull_meV_per_atom": 20, "magnetic_order": "none"}, "notes_on_the_results": {"notes": ["Another cut of this face gives 1.38 J/m², as the mean of its two sides.", "Another cut of this face gives 1.24 J/m², as the mean of its two sides."]}, "run_times": {"this_property": ["The learned potential PET-OMat, first guess at the structure, which DFT may not use (10 atoms): 11 s on 4 vCPUs (AMD EPYC).", "The learned potential PET-OMat, screening and relaxations of candidate slabs, 3 runs (at most 112 atoms): from 44 s (1 face) to 6.3 min (13 faces) on 16 vCPUs (AMD EPYC), summing to 7.8 min.", "r²SCAN relaxation in a fixed cell, 5 runs (cell with vacuum): from 33 s (20 atoms, 81 k-points, 4 steps) to 2.2 min (40 atoms, 36 k-points, 5 steps) on 16 vCPUs, summing to 7.9 min.", "r²SCAN single point, 9 runs: from 13 s (10 atoms, 1,183 k-points) to 74 s (40 atoms, 81 k-points, cell with vacuum) on 16 vCPUs, summing to 6.6 min.", "Together these used 6.0 vCPU-hours.", "These runs were for 5 cuts of its faces together."]}}